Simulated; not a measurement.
{"formula": "BaAg2TiS4", "space_group": "I222", "property": "electronic permittivity and Born charges", "method": {"name": "HSE06 perturbation theory, with the ions held, on the structure from r²SCAN", "program": "dft", "known_error": "In our tests of HSE06 on 19 crystals without moments, the electronic permittivity was typically 2% from the measured one, and at worst 35% too low."}, "notes": ["The indices and the reflectance, at normal incidence, hold well below the gap and above the vibrations, and the polarisability is by Clausius and Mossotti's relation. A single permittivity is a mean over directions, and the single index and the reflectance follow from the mean electronic permittivity. The principal indices are listed lowest first, and the birefringence is their spread.", "Tensors have x along a and y in the plane of a and b, and a Born tensor is that of the atom at its site's listed position, with a row for each direction of the field.", "The structure's stability wasn't tested in HSE06.", "The remaining notes are on the crystal's structure and ground state.", "r²SCAN puts Cu's and Ag's filled d levels too high, so such a compound's gap is typically 0.6 to 1.1 eV too narrow, and can close."], "caution": "Some of these results are doubtful; see the notes after them.", "structure": {"cell": {"a": 6.551, "b": 7.21, "c": 8.194}, "sites": [["Ag", "4i", 0, 0, 0.3199], ["Ba", "2b", 0.5, 0, 0], ["Ti", "2d", 0, 0.5, 0], ["S", "8k", 0.1892, 0.3102, 0.837]], "relaxed_in": "r²SCAN", "starting_structure": "a calculated one from the Alexandria database"}, "values": {"electronic_permittivity": 6.25, "refractive_index": 2.5, "principal_refractive_indices": [2.483, 2.486, 2.528], "birefringence": 0.044, "reflectance_below_the_gap": 0.184, "electronic_polarisability_Å3_per_formula_unit": 29.4, "electronic_permittivity_tensor": [[6.39, 0, 0], [0, 6.17, 0], [0, 0, 6.18]], "born_charges_e": [{"site": "Ag", "mean": 1.01, "tensor": [[1.09, -0.06, 0], [-0.18, 1.21, 0], [0, 0, 0.72]]}, {"site": "Ba", "mean": 2.85, "tensor": [[2.38, 0, 0], [0, 2.99, 0], [0, 0, 3.19]]}, {"site": "Ti", "mean": 3.63, "tensor": [[3.62, 0, 0], [0, 3.08, 0], [0, 0, 4.19]]}, {"site": "S", "mean": -2.12, "tensor": [[-2.04, 0.89, 0.55], [0.75, -2.12, -0.8], [0.61, -0.89, -2.21]]}]}, "ground_state": {"method": "r²SCAN", "program": "dft", "energy_above_hull_meV_per_atom": 2, "magnetic_order": "none"}, "notes_on_the_results": {"notes": ["Those differ slightly, which adds to the error of any difference between the runs, and can by itself fail a check.", "The field's first k-mesh was too coarse, so HSE06's response is from a finer one.", "Where the gap without exact exchange is narrow or closed, as it is here, HSE06's electronic permittivity can be far off."]}, "run_times": {"this_property": ["HSE06 single point (8 atoms, 45 k-points): 19 s on 16 vCPUs (AMD EPYC).", "HSE06 DFPT permittivity and Born charges with their ground state (8 atoms, 45 k-points): 15 min on 16 vCPUs (AMD EPYC).", "HSE06 DFPT permittivity and Born charges with their ground state (8 atoms, 192 k-points, further k-points of its own for the field's response): 2.3 min on 32 vCPUs (AMD EPYC).", "Together these used 5.3 vCPU-hours."]}}